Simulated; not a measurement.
{"formula": "Y2IrGa3", "space_group": "P6_3/mmc", "property": "electric field gradients and quadrupole couplings", "method": {"name": "r²SCAN", "program": "dft", "known_error": "These runs use the DFT code's usual PAW data, as the ground state did."}, "notes": ["The gradients are for atoms at rest. Vzz is the tensor's principal value of largest size. A coupling is the size of eQVzz/h, for the isotope's tabulated quadrupole moment Q (Stone, IAEA, INDC(NDS)-0833, 2021).", "Spin–orbit coupling is left out, which can move the gradients at and beside Ir. In our tests it moved some heavy elements' by next to nothing, and Bi's in Bi₂Se₃ by over half.", "The gradients are those of the magnetic state, whose order, uneven filling of the orbitals or slight distortion can give a site a gradient or an asymmetry that the structure's symmetry forbids. Where it makes a site's atoms differ, the largest is given. An NQR line leaves out the hyperfine field of that order, which would split it."], "caution": "Some of these results are doubtful; see the notes after them.", "structure": {"cell": {"a": 5.477, "c": 8.579}, "sites": [["Y", "4f", "1/3", "2/3", 0.0509], ["Ir", "2a", 0, 0, 0], ["Ga", "6h", 0.8347, 0.6694, 0.25]], "relaxed_in": "r²SCAN", "starting_structure": "a calculated one from the Alexandria database"}, "values": {"sites": {"Y": {"Vzz_1e21_V_per_m2": 1.58, "asymmetry": 0.0}, "Ir": {"Vzz_1e21_V_per_m2": 12.4, "asymmetry": 0.0, "Vzz_axis": "along c", "isotope": "191Ir", "quadrupole_coupling_size_MHz": 245, "highest_NQR_line_MHz": 123}, "Ga": {"Vzz_1e21_V_per_m2": -7.48, "asymmetry": 0.25, "isotope": "69Ga", "quadrupole_coupling_size_MHz": 30.9, "highest_NQR_line_MHz": 15.6}}}, "ground_state": {"method": "r²SCAN", "program": "dft", "energy_above_hull_meV_per_atom": 47, "magnetic_order": "ferromagnetic", "kind_of_order_is_decided_in_this_method": false}, "notes_on_the_results": {"notes": ["By Löwdin's projections in the DFT code, Ir's d orbitals hold 7.99 electrons, and dxy + dx²−y² − (dxz + dyz)/2 − dz² is +0.13, with z along the axis of Vzz. These counts move charge from anions to cations, so they compare only between sites with like neighbours, and to about 0.03 electron. A positive imbalance makes Vzz more positive, but uneven p orbitals, which aren't counted, often outweigh it.", "The gradient at Ir is less sure than the known error says.", "At Y and Ga, a coarser mesh of k-points may change the gradient by up to a quarter, or by 0.04 × 10²¹ V/m² where it is small.", "The remaining notes are on the crystal's structure and ground state.", "Another structure of this formula, one from Alexandria in space group Cm, lies 11 meV per atom below the crystal.", "The magnetic order is undecided, since the lowest states are too close to rank with confidence. DFT often gives a metal weak moments that the real one lacks, so this one's may not be real."]}, "run_times": {"this_property": ["r²SCAN single point with electric field gradients (12 atoms, 1,152 k-points, spin-polarised): 5.0 min on 4 vCPUs (Intel Xeon).", "r²SCAN single point with electric field gradients on a coarser k-mesh as a check (12 atoms, 486 k-points, spin-polarised): 3.9 min on 4 vCPUs (Intel Xeon).", "r²SCAN single point (12 atoms, 486 k-points, spin-polarised): 27 s on 16 vCPUs (AMD EPYC).", "Together these used 42 vCPU-minutes."]}}